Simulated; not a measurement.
{"formula": "La10In3Sb3", "space_group": "P-62m", "property": "altermagnetism and spin splitting", "method": {"name": "r²SCAN", "program": "dft", "known_error": "Its classing of a given order agreed with a second analysis for all 137 antiferromagnets in our tests, so it is as sure as the calculated order and structure."}, "notes": ["The values leave out spin–orbit coupling.", "The remaining notes are on the crystal's structure and ground state.", "r²SCAN can give a metal moments that are too large, or that the real one lacks, and can choose the wrong order."], "caution": "The crystal's structure or ground state is in some doubt; see the notes after the results.", "structure": {"cell": {"a": 9.622, "c": 6.836}, "sites": [["La", "3f", 0.2672, 0, 0], ["La", "3g", 0.7438, 0, 0.5], ["La", "4h", "1/3", "2/3", 0.2693], ["In", "3f", 0.62, 0, 0], ["Sb", "3g", 0.3814, 0, 0.5]], "relaxed_in": "r²SCAN", "starting_structure": "a calculated one from the Alexandria database"}, "values": {"is_altermagnet": false, "largest_spin_moment_within_a_sphere_μB": 0.19}, "ground_state": {"method": "r²SCAN", "program": "dft", "energy_above_hull_meV_per_atom": 35, "magnetic_order": "antiferromagnetic", "kind_of_order_is_decided_in_this_method": false}, "notes_on_the_results": {"notes": ["In the calculated order, spins are parallel out to 6.09 Å, and opposed in 2/3 of the La2–La2 pairs at 6.30 Å and in none of the La1–La1 pairs at 6.84 Å. An element's sites are numbered as they come in the structure. The real crystal's pattern can be another.", "It isn't an altermagnet, since a translation takes one spin's atoms to the other's, which makes the two spins' bands the same at every k-point. None of the orders that were searched is one.", "The remaining notes are on the crystal's structure and ground state.", "The magnetic order is undecided, since the lowest states are too close to rank with confidence."]}}